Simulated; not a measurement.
{"formula": "Ba3Te2O9", "space_group": "R-3c", "property": "spin–orbit splittings at the band edges", "method": {"name": "r²SCAN with spin–orbit coupling", "program": "dft", "known_error": "In our tests on 11 semiconductors with no atom heavier than tellurium, r²SCAN's split-off energies were typically 5% under the measured ones (in Carrier and Wei, arXiv:cond-mat/0403409), while its gaps are usually too narrow, and its spin splittings have had only one test against measurement (Sakano et al., arXiv:1205.3005)."}, "notes": ["The bands, and so the gap, were made self-consistent with spin–orbit coupling, with no atom moved.", "The crystal has an inversion, which with time reversal keeps every level twofold, so no band's spins are split.", "The remaining notes are on the crystal's structure and ground state.", "The gap in r²SCAN is typically 20 to 30% too narrow, by our tests."], "structure": {"cell": {"a": 10.184, "c": 14.294}, "sites": [["Ba", "18e", 0.3389, 0, 0.25], ["Te", "12c", 0, 0, 0.1489], ["O", "18e", 0.8571, 0, 0.25], ["O", "36f", 0.0024, 0.1664, 0.4072]], "relaxed_in": "r²SCAN", "starting_structure": "a calculated one from the Alexandria database"}, "values": {"r²SCAN_gap_without_the_coupling_eV": 3.4, "r²SCAN_gap_with_the_coupling_eV": 3.41, "valence_top_at": "Γ", "conduction_bottom_at": "Γ", "valence_spin_splitting_meV": 0, "valence_spin_splitting_coefficient_α_eV_Å": 0, "conduction_spin_splitting_meV": 0, "conduction_spin_splitting_coefficient_α_eV_Å": 0}, "ground_state": {"method": "r²SCAN", "program": "dft", "energy_above_hull_meV_per_atom": 7, "magnetic_order": "none"}, "notes_on_the_results": {"notes": ["Without the coupling, neither edge is a threefold level that lies clear of the other bands, so no split-off energy is given.", "The remaining notes are on the crystal's structure and ground state.", "The crystal lies 7 meV per atom above another structure of this formula, a measured one (COD 1524605) in space group P6_3/mmc."]}, "run_times": {"this_property": ["r²SCAN+SOC single point with band energies (28 atoms, 3×3×3 k-mesh, with a search for the band edges over many further k-points): 18 s on 16 vCPUs (AMD EPYC)."]}}